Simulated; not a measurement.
{"formula": "MgSn", "space_group": "R-3m", "property": "phonon-limited electrical resistivity", "method": {"name": "An attempt at harmonic phonons and their coupling to the electrons by linear response in PBEsol, with spin–orbit coupling", "program": "dft", "known_error": "In our tests on 16 heavy metals it gave 0.6 to 1.3 times the measured resistivities, and typically 0.85 times."}, "notes": ["The second relaxation has no spin–orbit coupling.", "It's in PBEsol since we don't run r²SCAN's linear response with spin–orbit coupling.", "The remaining notes are on the crystal's structure and ground state.", "r²SCAN puts grey tin, the reference for Sn, about 0.1 eV per atom too far below white tin, the metal (against the real difference in Mehl et al., arXiv:2010.07168). So a metal's formation energy can be about 0.1 eV too high for each Sn atom, as our fit to measured intermetallics also finds, with a wide scatter. That changes its energy above the hull only where elemental Sn is a competing phase."], "values": {"resistivity_300K_microohm_cm": null}, "structure": {"cell": {"a": 3.527, "c": 13.363}, "sites": [["Mg", "3a", 0, 0, 0], ["Sn", "3b", 0, 0, 0.5]], "relaxed_in": "r²SCAN", "starting_structure": "a calculated one from the Alexandria database"}, "ground_state": {"method": "r²SCAN", "program": "dft", "energy_above_hull_meV_per_atom": 104, "magnetic_order": "none"}, "notes_on_the_results": {"notes": ["No value is given. In PBEsol it has an imaginary harmonic phonon, of 4.4i meV at q = (0, 0.5, 1) in the reciprocal axes of the cell that is given. The crystal may distort, or be held by its atoms' own motion, or the functional may be wrong. A mode this small can also come from too few k-points. In that phonon, Sn has 70% of the atoms' mean square displacement and Mg 30%. That displacement is 72% in the plane of a and b and 28% along c. Of the mean square motion between Sn and its nearest neighbours (Mg), nearly all is across the bonds. For the linear response, the crystal was first relaxed again in PBEsol, where its volume is 1.7% smaller and its cell's proportions change by 7%."]}, "run_times": {"this_property": ["PBEsol single point (2 atoms, 196 k-points): 4 s on 4 vCPUs (Intel Xeon).", "PBEsol relaxation, 2 runs (2 atoms): 13 s (1,960 k-points, 6 steps) and 19 s (5,324 k-points, 5 steps) on 4 vCPUs (Intel Xeon).", "PBEsol+SOC DFPT electron–phonon coupling with its ground state, Boltzmann resistivity and Eliashberg equations, stopped early after an imaginary phonon (2 atoms, 972 k-points, 36-point q-mesh): 46 s on 60 vCPUs (Intel Xeon).", "Together these used 48 vCPU-minutes."]}}